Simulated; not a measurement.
{"material": "amorphous SiO₂/largely crystalline HfO₂ with an oxide layer of 50% C and 50% Dy", "family": "dipole layers between amorphous silica and largely crystalline hafnia", "design": {"dopant": "Dy", "codopant": "C", "share": 50}, "added_cations_1e14_per_cm2": {"C": 3.63, "Dy": 3.63}, "method": "Learned potentials made this structure. NEP89 quenched the two films, and PET-MAD relaxed them, and then, with every mass set to 25 u, melted the middle of the stack at 5000 K, held it at 3200 K for 4.5 ps, cooled it to 1400 K in 9 ps and then to 100 K, and relaxed it. r²SCAN in our DFT code at 500 eV (PAW, Γ point, dipole correction) then relaxed it for up to 12 steps, towards 0.12 eV/Å. Atoms tagged 0 stayed where the potentials put them, and those tagged 2 moved as one body. The undoped stacks' and crystalline oxides' values were calculated beforehand in our DFT code, with the same PAW files. A threshold shift is the vacuum step of a blank, which is the same stack with a layer of HfO₂, less this stack's. The learned potential is poor for open 4f shells, so it melted Y in place of Dy, and only the DFT relaxation tells the two apart. There Dy is trivalent, with its 4f electrons held in the core, so their levels are left out of the gap. In trials with C alone, no chain of bonds joined the silica to the hafnia in 12 of 16 cells. The shift of such a cell is that of two separate faces with the oxide between them, and not of a bonded gate stack. About half of the carbon was free CO₂.", "check_against_measurements": "This method missed its check: for six elements, differences between mean shifts were 0.32 V off, where 0.25 was allowed and predicting no change gives 0.44. That supports a large change's direction, and not its size. The other quantities are unchecked. No measured shift was compared for C. Measured with Dy alone, in other stacks: about −0.25 V from a 1 nm cap, of which an unknown share reached the interface (Van Elshocht et al., Journal of Vacuum Science and Technology B 27, 209, 2009).", "limits": "There is no silicon channel, gate metal or fixed charge, and the layer was put at the interface by hand. The potentials have no explicit long-range electrostatics. PET-MAD's energies favour large dipoles more than r²SCAN's do, so it probably exaggerates differences between layers. The slab's free faces can set its gap. The melt's height is fixed by an assumed volume for each oxide, which the added thickness mostly repeats.", "note": "This is one small glass. Its step scatters from glass to glass by 0.6 to 1.2 V, depending on the layer, so only the mean of many is a prediction. A state's shares are as our DFT code divides it among the atoms, and another division would give other shares.", "caution": "Some of these results are doubtful; see the notes after them.", "zero_of_the_shifts": "The blank only adds HfO₂ to HfO₂, which should shift nothing, yet its vacuum step lies 0.26 ± 0.05 V from that of the stack with no layer, for an unknown cause. So the zero of these shifts is unsure by about that much, and those from the blank were mostly more negative than the measured ones.", "threshold_shift_of_all_cells_V": {"mean": -0.302, "standard_error": 0.087, "cells": 124, "mean_from_the_stack_with_no_layer": -0.033}, "r2SCAN": {"vacuum_step_hafnia_less_silica_eV": -1.202, "slab_gap_eV": 3.994, "highest_filled_state_shares": {"Si": 0.01, "O": 0.96, "Hf": 0.0, "C": 0.03, "Dy": 0.0}, "lowest_empty_state_shares": {"Si": 0.0, "O": 0.39, "Hf": 0.61, "C": 0.0, "Dy": 0.0}, "threshold_shift_V": -0.63, "largest_force_left_eV_per_angstrom": 0.345, "dopants": {"C": {"effective_coordination_number": 2.85, "oxygen_bond_angstrom": 1.277, "share_of_its_oxygens_on_Si": 0.17, "share_of_its_oxygens_on_Hf": 0.33}, "Dy": {"effective_coordination_number": 4.72, "oxygen_bond_angstrom": 2.213, "share_of_its_oxygens_on_Si": 0.41, "share_of_its_oxygens_on_Hf": 0.29}}, "Si_O_Si_bridges": 44, "oxygens_on_one_Si": 8, "O_O_bonds": 0}, "structure_from_the_learned_potentials": {"cell_angstrom": [10.5, 10.5, 30.0], "elements": "Si O O O O Si O Si O O O O O O O O Si O O O O Si Si O Si Si Si Si O O O O O O O O O Si O O O Si Si O O O Si O Si Si Si Si O O Si O O O O O O O Si Si O O Si Si O Si O O Hf O O O Hf O O Hf O Hf Hf Hf O O O Hf Hf Hf O O O O O O O O O O O Hf O Hf Hf O O O Hf Hf O Hf O Hf O O O O O Hf Hf O O O O O Hf O O O O Hf Hf O Hf O O O O O O O Hf Hf C O O O O O Dy O O Dy O Dy O C C C O O Dy O O O", "tags": "1111100110011010000000000111011101111111110010011001101101101011000000012121111111212112121212121221222211211111112122222122211122122111222212221111111111111111111111", "positions_angstrom": [[2.595, 9.6, 10.977], [6.53, 4.63, 11.788], [6.327, 1.729, 15.609], [2.655, 7.969, 11.011], [3.96, 10.314, 10.479], [8.188, 0.898, 6.884], [1.486, 5.811, 5.235], [5.808, 2.664, 14.376], [0.186, 7.569, 10.708], [5.612, 6.841, 7.231], [10.018, 4.666, 8.494], [8.318, 3.56, 10.14], [1.354, 5.816, 12.272], [2.063, 1.444, 7.855], [7.546, 10.188, 13.173], [3.98, 1.221, 5.906], [5.26, 0.381, 6.477], [0.76, 6.857, 7.55], [5.217, 0.581, 8.077], [10.128, 4.132, 5.988], [8.543, 2.496, 7.21], [6.962, 6.324, 8.03], [1.515, 7.2, 6.144], [6.756, 0.891, 6.072], [4.861, 9.972, 9.185], [1.548, 6.774, 10.954], [9.514, 2.537, 10.639], [7.813, 1.243, 13.003], [9.312, 0.175, 5.909], [4.187, 4.866, 13.03], [8.515, 6.157, 10.878], [4.125, 2.707, 14.586], [3.102, 7.544, 6.357], [8.545, 1.913, 14.336], [6.318, 1.98, 12.988], [2.363, 10.126, 12.527], [6.253, 9.466, 9.801], [0.719, 4.264, 12.638], [1.482, 10.286, 10.043], [10.321, 1.672, 9.455], [6.564, 5.462, 9.337], [5.796, 5.213, 13.122], [1.259, 4.335, 5.948], [4.125, 8.691, 8.492], [1.751, 5.737, 9.735], [7.865, 5.227, 7.164], [2.407, 1.551, 6.224], [8.602, 8.921, 10.527], [9.174, 7.591, 11.257], [0.943, 5.465, 8.371], [9.067, 4.085, 7.243], [7.713, 9.159, 9.205], [6.273, 4.219, 14.353], [0.387, 9.993, 7.774], [7.998, 1.567, 15.847], [8.094, 6.401, 17.41], [1.448, 0.438, 5.528], [8.763, 1.566, 11.701], [6.02, 6.77, 13.259], [7.754, 7.709, 8.462], [0.153, 3.452, 11.366], [8.077, 10.421, 8.229], [7.504, 4.925, 10.559], [3.252, 4.023, 14.03], [0.643, 8.482, 5.591], [5.111, 9.277, 6.152], [0.287, 9.986, 6.15], [4.492, 8.036, 7.036], [2.027, 2.975, 5.491], [0.948, 0.635, 8.775], [1.867, 4.512, 7.451], [4.359, 5.386, 16.426], [8.502, 9.735, 23.227], [8.827, 2.712, 21.026], [4.621, 9.728, 24.713], [6.462, 1.443, 19.759], [10.072, 0.978, 20.699], [2.334, 6.132, 17.083], [9.004, 8.516, 18.989], [2.27, 6.254, 19.222], [9.142, 7.71, 12.868], [4.989, 7.926, 20.638], [0.667, 0.973, 24.324], [2.398, 9.551, 19.245], [7.387, 0.986, 22.944], [8.771, 6.371, 20.98], [1.074, 7.941, 18.955], [5.919, 0.981, 24.337], [7.508, 6.081, 19.42], [3.259, 6.219, 23.233], [3.502, 9.684, 21.093], [1.812, 9.721, 24.751], [6.265, 10.122, 17.792], [4.621, 6.222, 24.715], [3.511, 6.215, 21.047], [1.814, 6.218, 24.752], [1.598, 10.26, 17.536], [7.067, 6.234, 24.765], [1.816, 2.72, 24.751], [6.063, 6.187, 20.949], [4.671, 4.478, 22.75], [0.67, 7.971, 24.328], [4.668, 0.976, 22.752], [0.668, 4.471, 24.327], [2.476, 2.934, 19.052], [3.426, 0.922, 19.12], [4.624, 2.73, 24.706], [6.544, 7.895, 19.267], [7.862, 2.747, 19.006], [10.188, 8.021, 20.561], [8.985, 0.808, 19.017], [4.759, 0.872, 20.649], [3.671, 4.585, 19.067], [10.317, 4.438, 20.562], [9.914, 0.985, 22.74], [3.849, 2.75, 21.018], [9.919, 7.98, 22.744], [4.672, 7.97, 22.755], [9.872, 9.734, 24.698], [5.918, 4.481, 24.339], [8.505, 6.234, 23.233], [3.663, 7.958, 19.098], [7.39, 7.982, 22.947], [7.067, 2.732, 24.759], [7.064, 9.732, 24.757], [8.76, 9.757, 21.166], [4.855, 4.595, 20.645], [5.989, 9.709, 20.905], [2.141, 0.971, 22.936], [9.873, 6.229, 24.706], [0.814, 9.876, 20.52], [8.503, 2.735, 23.228], [3.257, 9.722, 23.234], [0.895, 2.479, 20.401], [7.414, 9.798, 19.471], [1.166, 4.528, 19.051], [9.916, 4.483, 22.744], [2.145, 7.97, 22.943], [7.389, 4.488, 22.949], [2.141, 4.47, 22.938], [0.796, 6.262, 20.785], [9.875, 2.731, 24.7], [5.92, 7.978, 24.342], [3.257, 2.722, 23.229], [8.718, 6.802, 16.406], [4.564, 9.875, 16.41], [6.447, 8.761, 16.049], [2.376, 2.62, 17.191], [8.653, 0.14, 16.223], [1.989, 3.426, 13.223], [0.014, 6.696, 14.26], [6.453, 4.25, 19.388], [8.96, 4.506, 19.141], [7.228, 8.297, 14.025], [10.174, 4.692, 13.749], [10.061, 9.544, 17.341], [8.196, 2.612, 17.078], [5.763, 9.564, 16.736], [1.832, 9.634, 13.651], [3.166, 5.529, 16.302], [2.526, 5.015, 15.165], [8.325, 6.593, 15.206], [3.021, 0.893, 16.222], [1.832, 10.423, 14.632], [1.376, 8.466, 13.687], [9.877, 7.45, 16.471]]}, "structure_after_r2SCAN": {"cell_angstrom": [10.5, 10.5, 30.0], "elements": "Si O O O O Si O Si O O O O O O O O Si O O O O Si Si O Si Si Si Si O O O O O O O O O Si O O O Si Si O O O Si O Si Si Si Si O O Si O O O O O O O Si Si O O Si Si O Si O O Hf O O O Hf O O Hf O Hf Hf Hf O O O Hf Hf Hf O O O O O O O O O O O Hf O Hf Hf O O O Hf Hf O Hf O Hf O O O O O Hf Hf O O O O O Hf O O O O Hf Hf O Hf O O O O O O O Hf Hf C O O O O O Dy O O Dy O Dy O C C C O O Dy O O O", "tags": "1111100110011010000000000111011101111111110010011001101101101011000000012121111111212112121212121221222211211111112122222122211122122111222212221111111111111111111111", "positions_angstrom": [[2.63, 9.673, 11.006], [6.777, 4.74, 11.821], [6.629, 1.966, 15.659], [2.748, 8.044, 11.025], [3.989, 10.369, 10.483], [8.188, 0.898, 6.884], [1.486, 5.811, 5.235], [6.132, 2.871, 14.39], [0.304, 7.68, 10.719], [5.612, 6.841, 7.231], [10.018, 4.666, 8.494], [8.457, 3.582, 10.186], [1.505, 5.854, 12.211], [2.063, 1.444, 7.855], [7.718, 10.226, 13.144], [3.98, 1.221, 5.906], [5.26, 0.381, 6.477], [0.76, 6.857, 7.55], [5.217, 0.581, 8.077], [10.128, 4.132, 5.988], [8.543, 2.496, 7.21], [6.962, 6.324, 8.03], [1.515, 7.2, 6.144], [6.756, 0.891, 6.072], [4.861, 9.972, 9.185], [1.647, 6.844, 10.911], [9.672, 2.578, 10.644], [8.081, 1.266, 13.05], [9.312, 0.175, 5.909], [4.45, 5.045, 12.934], [8.704, 6.209, 10.765], [4.437, 2.927, 14.488], [3.102, 7.544, 6.357], [8.891, 1.772, 14.403], [6.657, 2.115, 13.055], [2.416, 10.246, 12.571], [6.252, 9.443, 9.793], [0.946, 4.267, 12.568], [1.503, 10.313, 10.058], [10.354, 1.694, 9.42], [6.649, 5.458, 9.358], [6.047, 5.384, 13.107], [1.259, 4.335, 5.948], [4.125, 8.691, 8.492], [1.792, 5.795, 9.697], [7.865, 5.227, 7.164], [2.407, 1.551, 6.224], [8.658, 8.965, 10.486], [9.271, 7.659, 11.22], [0.943, 5.465, 8.371], [9.067, 4.085, 7.243], [7.716, 9.159, 9.194], [6.578, 4.418, 14.334], [0.387, 9.993, 7.774], [8.29, 1.705, 15.925], [8.489, 6.849, 17.32], [1.448, 0.438, 5.528], [9.023, 1.609, 11.763], [6.259, 6.943, 13.216], [7.754, 7.709, 8.462], [0.392, 3.464, 11.283], [8.077, 10.421, 8.229], [7.674, 4.978, 10.537], [3.51, 4.227, 13.932], [0.643, 8.482, 5.591], [5.111, 9.277, 6.152], [0.287, 9.986, 6.15], [4.492, 8.036, 7.036], [2.027, 2.975, 5.491], [0.948, 0.635, 8.775], [1.867, 4.512, 7.451], [4.741, 5.748, 15.839], [9.313, 10.272, 22.956], [9.609, 3.253, 20.794], [5.432, 10.266, 24.442], [7.18, 1.932, 19.381], [10.892, 1.486, 20.43], [2.882, 6.638, 16.767], [9.786, 9.045, 18.7], [3.006, 6.79, 18.942], [9.23, 7.752, 12.827], [5.761, 8.499, 20.374], [1.478, 1.511, 24.053], [3.182, 10.09, 18.866], [8.198, 1.524, 22.672], [9.576, 6.872, 20.774], [1.816, 8.496, 18.567], [6.729, 1.518, 24.066], [8.228, 6.551, 19.344], [4.07, 6.756, 22.962], [4.299, 10.19, 20.772], [2.623, 10.258, 24.48], [6.329, 10.436, 17.886], [5.432, 6.76, 24.443], [4.242, 6.734, 20.788], [2.624, 6.756, 24.48], [1.975, 10.938, 17.454], [7.877, 6.772, 24.494], [2.627, 3.257, 24.479], [6.77, 6.721, 20.76], [5.482, 5.016, 22.478], [1.48, 8.509, 24.057], [5.478, 1.514, 22.481], [1.479, 5.009, 24.056], [3.182, 3.464, 18.773], [4.053, 1.509, 18.923], [5.435, 3.268, 24.435], [7.373, 8.405, 19.093], [8.609, 3.244, 18.82], [10.982, 8.608, 20.278], [9.732, 1.414, 18.84], [5.505, 1.387, 20.348], [4.402, 5.116, 18.75], [11.068, 4.987, 20.299], [10.725, 1.523, 22.469], [4.615, 3.286, 20.762], [10.729, 8.517, 22.473], [5.482, 8.508, 22.484], [10.682, 10.272, 24.427], [6.729, 5.018, 24.068], [9.315, 6.772, 22.961], [4.402, 8.417, 18.853], [8.2, 8.52, 22.676], [7.878, 3.27, 24.488], [7.875, 10.27, 24.485], [9.537, 10.272, 20.863], [5.542, 5.127, 20.386], [6.796, 10.274, 20.622], [2.951, 1.509, 22.665], [10.683, 6.767, 24.434], [1.632, 10.374, 20.278], [9.313, 3.273, 22.957], [4.068, 10.26, 22.963], [1.654, 3.042, 20.162], [8.169, 10.348, 19.098], [1.891, 5.068, 18.787], [10.727, 5.02, 22.472], [2.956, 8.507, 22.672], [8.2, 5.025, 22.677], [2.952, 5.008, 22.666], [1.565, 6.845, 20.472], [10.686, 3.268, 24.429], [6.731, 8.516, 24.07], [4.068, 3.26, 22.958], [9.117, 7.072, 16.282], [4.469, 10.185, 16.745], [6.345, 9.254, 15.978], [2.927, 3.094, 16.928], [8.796, 0.291, 16.591], [2.277, 3.515, 13.153], [0.209, 6.696, 14.093], [7.196, 4.72, 19.282], [9.697, 5.037, 18.878], [7.367, 8.426, 14.138], [10.387, 4.643, 13.68], [10.777, 9.762, 16.941], [8.672, 2.949, 16.876], [5.762, 9.936, 16.859], [1.865, 9.693, 13.66], [3.54, 5.922, 15.94], [2.721, 5.266, 14.989], [8.619, 6.767, 15.137], [3.228, 1.312, 15.923], [1.75, 10.444, 14.688], [1.508, 8.494, 13.638], [10.314, 7.621, 16.229]]}, "notes_on_the_results": {"known_limit": "Where our DFT code holds a lanthanide's 4f shell in the core, it uses pslibrary's PAW files with an added f projector. That projector was set by agreement with VASP, so a repeat in VASP isn't wholly independent. "}, "run_times": ["melt and quench of 2 cells with the learned potential PET-MAD, 64 runs (166 atoms): 3,417 to 6,874 s each on 4 vCPUs (AMD EPYC, Intel Xeon).", "r²SCAN relaxation in our DFT code, 124 runs (166 atoms): 164 to 922 s each on 16 vCPUs (AMD EPYC, Intel Xeon).", "HSE06 single point in our DFT code, 4 runs (166 atoms): 474 to 797 s each on 16 vCPUs (AMD EPYC, Intel Xeon)."]}